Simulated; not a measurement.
{"material": "amorphous Sb₂₄As₂₁Ge₁₆Se₃₉", "family": "selector and phase-change alloys", "design": {"base": "Se", "second": "As", "second_percent": 21, "third": "Ge", "third_percent": 16, "fourth": "Sb", "fourth_percent": 24}, "nominal_atomic_percent": {"As": 21.0, "Ge": 16.0, "Sb": 24.0, "Se": 39.0}, "method": "One cell of this glass, which learned potentials quenched from the melt and DFT then relaxed. One cell's values scatter about the glass's. The melts were cooled under a load, which was chosen to bring six trial glasses near their measured densities. So fast a quench leaves more disorder than a real glass has, and the composition may really crystallise or unmix. VASP then calculated the cells in r²SCAN+rVV10 at one k-point, without spin. A cell counts as relaxed if no force is over 0.15 eV/Å. A learned potential proposes how the ions follow a strain or a field, and directions in which it slides are pinned. That can leave one cell's modulus a fifth too high. The moduli are Voigt's averages, an upper bound. Neighbours are counted within 0.4 Å of the sum of their covalent radii but not across four-membered rings, and their means are over the atoms. The mean bond length averages each kind of bond's median. The formation energy is from the elements' crystals and molecules, whose runs had their own cutoff and k-meshes, with no correction. The electrons' responses are plain r²SCAN's. The spectrum is of independent electrons on a finer mesh, with the empty bands raised by HSE06's shift. Tauc's line is fitted where α is 100,000 to 400,000 per cm. The index is at 1550 nm, from that spectrum alone. The index leaves out the defects' absorption, below the Tauc gap or under 0.25 eV in r²SCAN. A nearly gapless cell's index can be a fifth from the others'.", "check_against_measurements": {"summary": "Against measurements on chalcogenide films and glasses, this method's mean error, and its root-mean-square error in a change, were: density 3% low and 4% (32 cases, and 1 with no value); Young's modulus 14% low and 20% (32 cases); index 7% high and 11% (18 cases); dielectric constant κ 4% high and 24% (8 cases, and 2 with no value); Tauc gap 22% low and 29% (27 cases). Over amorphous materials of all sorts, they were 1% high and 2% for 50 bond lengths, and 1% high and 13% for 53 coordination numbers. Between like materials the Tauc gap did no better than predicting no change. There were too few cases to judge dielectric constant κ. No formation energy or thermal conductivity was compared.", "properties": {"density": {"bar": "met", "least_change_taken_as_resolved": "10%"}, "Young's modulus": {"bar": "missed, with an error in a change of 20%, against a bar of 13% and 44% for predicting no change", "least_change_taken_as_resolved": "22%"}, "refractive index": {"bar": "missed, with an error in a change of 11%, against a bar of 3.5% and 22% for predicting no change", "least_change_taken_as_resolved": "13%"}, "mean bond length": {"bar": "missed, with an error in a change of 2.7% among films, against a bar of 2% and 22% for predicting no change", "least_change_taken_as_resolved": "4%"}, "mean coordination number": {"bar": "missed, with an error in a change of 13% (15% among films), against a bar of 10% and 69% for predicting no change", "least_change_taken_as_resolved": "17%"}}, "failed": {"Tauc gap, between like materials": "an error in a change of 29%, against a bar of 9% and 24% for predicting no change"}}, "atoms_in_the_cell": {"As": 21, "Ge": 16, "Sb": 23, "Se": 38}, "density_g_per_cm3": 5.07, "youngs_modulus_gpa": 28.286, "mean_coordination": 2.878, "mean_bond_length_angstrom": 2.558, "formation_energy_ev_per_atom": -0.061, "static_dielectric_constant": 17.492, "refractive_index": 3.873, "tauc_gap_ev": 0.722, "bulk_modulus_gpa": 19.472, "shear_modulus_gpa": 11.243, "electronic_dielectric_constant": 12.928, "hse06_gap_between_levels_at_gamma_ev": 0.84, "failures": [], "structure_from_the_learned_potential": {"cubic_cell_side_angstrom": 14.066, "positions_angstrom": {"As": [[11.318, 2.028, 5.69], [3.003, 3.29, 4.559], [9.094, 0.345, 1.424], [6.0, 3.743, 6.275], [12.229, 1.463, 7.939], [9.092, 3.395, 8.743], [10.345, 12.985, 13.94], [8.45, 1.378, 13.325], [3.747, 3.006, 6.89], [6.979, 6.888, 8.873], [12.346, 2.498, 1.158], [9.203, 5.835, 9.198], [7.318, 12.183, 5.076], [8.6, 11.317, 13.382], [0.523, 12.854, 7.021], [7.783, 11.191, 2.906], [13.8, 12.655, 1.572], [5.541, 5.16, 9.851], [9.285, 3.313, 6.297], [10.318, 4.901, 12.962], [3.59, 0.134, 2.092]], "Ge": [[11.677, 11.49, 1.277], [9.076, 8.039, 5.415], [9.231, 12.037, 9.742], [10.574, 2.517, 13.488], [10.348, 6.829, 7.262], [1.379, 5.758, 11.518], [1.311, 6.194, 3.999], [1.438, 12.847, 9.308], [10.267, 10.654, 3.182], [7.427, 5.9, 2.67], [1.726, 9.065, 5.366], [10.435, 10.062, 12.312], [8.704, 10.46, 6.106], [3.601, 9.909, 8.417], [1.949, 9.373, 11.312], [6.645, 3.409, 8.591]], "Sb": [[3.47, 5.485, 8.026], [13.756, 6.85, 7.55], [6.734, 13.886, 7.84], [4.555, 11.535, 4.738], [8.359, 7.807, 0.994], [6.795, 3.169, 0.395], [3.176, 7.251, 0.851], [2.986, 11.188, 0.807], [12.902, 0.638, 3.09], [3.048, 2.424, 0.826], [3.055, 12.863, 12.475], [7.622, 4.746, 12.171], [13.241, 14.0, 13.373], [6.812, 13.11, 1.203], [0.464, 11.849, 11.63], [7.373, 1.582, 5.606], [7.2, 8.564, 11.008], [10.359, 13.979, 4.332], [0.795, 1.467, 7.3], [12.205, 4.47, 10.998], [2.193, 0.666, 4.347], [11.337, 4.455, 2.728], [6.05, 9.116, 2.301]], "Se": [[7.577, 12.291, 11.468], [11.856, 8.498, 8.095], [4.813, 2.103, 13.052], [3.774, 12.075, 9.326], [11.551, 1.997, 11.343], [1.553, 1.109, 9.746], [7.067, 6.95, 4.84], [9.292, 14.009, 8.498], [9.795, 8.011, 11.387], [1.085, 5.9, 1.683], [13.754, 7.793, 4.899], [6.559, 6.954, 13.072], [5.285, 10.158, 0.012], [10.942, 11.318, 5.418], [1.638, 0.978, 13.154], [5.022, 9.651, 6.54], [0.187, 7.697, 10.862], [1.762, 10.925, 4.054], [14.041, 4.373, 12.811], [12.045, 9.569, 13.978], [4.041, 8.305, 10.103], [3.885, 13.684, 6.088], [11.271, 6.111, 0.708], [5.743, 1.445, 9.57], [1.328, 9.518, 7.696], [12.386, 13.137, 7.982], [1.582, 9.155, 13.823], [8.521, 10.133, 8.444], [3.269, 7.307, 4.769], [0.776, 4.122, 5.031], [11.362, 11.534, 10.674], [11.939, 5.17, 6.61], [3.438, 5.922, 12.689], [1.735, 4.377, 9.621], [8.788, 3.85, 2.715], [10.314, 8.239, 3.323], [5.208, 5.245, 2.276], [5.781, 0.737, 2.888]]}}, "structure_relaxed_by_dft": {"cubic_cell_side_angstrom": 14.088, "positions_angstrom": {"As": [[11.291, 2.405, 5.208], [2.97, 3.374, 4.507], [8.81, 0.221, 1.732], [6.089, 3.736, 6.132], [12.454, 1.992, 8.294], [9.198, 3.444, 8.552], [10.156, 12.981, 0.153], [8.319, 1.334, 13.667], [3.844, 3.089, 6.809], [7.01, 6.899, 8.945], [12.365, 2.595, 1.071], [9.233, 5.825, 9.242], [7.471, 12.073, 5.013], [8.496, 11.328, 13.424], [0.125, 13.133, 7.378], [8.015, 11.102, 2.853], [13.77, 12.658, 1.523], [5.586, 5.092, 9.81], [9.256, 3.516, 6.058], [10.338, 4.89, 12.759], [3.388, 0.401, 2.092]], "Ge": [[11.643, 11.46, 1.407], [9.153, 7.938, 5.499], [9.3, 12.017, 9.723], [10.423, 2.586, 13.589], [10.46, 6.838, 7.362], [1.328, 5.597, 11.426], [1.286, 6.341, 3.976], [1.661, 12.942, 9.321], [10.401, 10.464, 3.334], [7.38, 5.868, 2.764], [1.699, 9.302, 5.317], [10.366, 10.091, 12.412], [8.765, 10.337, 6.174], [3.669, 9.843, 8.368], [1.839, 9.296, 11.144], [6.748, 3.41, 8.477]], "Sb": [[3.664, 5.6, 7.909], [13.905, 6.985, 7.579], [6.89, 13.871, 7.686], [4.822, 11.651, 4.446], [8.554, 7.705, 1.169], [6.597, 3.192, 0.408], [3.146, 7.147, 0.779], [3.031, 11.048, 0.773], [12.975, 0.714, 2.883], [2.769, 2.536, 0.588], [3.173, 12.76, 12.477], [7.725, 4.58, 12.171], [13.247, 14.011, 13.303], [6.257, 13.218, 1.823], [0.525, 11.909, 11.573], [7.462, 1.58, 5.458], [7.251, 8.465, 11.188], [10.401, 0.187, 4.112], [0.888, 1.66, 7.472], [12.275, 3.751, 10.437], [2.142, 0.739, 4.479], [11.199, 4.242, 2.956], [6.185, 9.139, 2.559]], "Se": [[7.654, 12.393, 11.442], [11.936, 8.533, 8.202], [4.685, 2.142, 12.995], [3.931, 12.003, 9.332], [11.136, 1.671, 11.475], [2.19, 1.143, 9.644], [7.111, 6.881, 4.957], [9.454, 13.853, 8.268], [9.837, 8.019, 11.425], [1.007, 5.91, 1.669], [13.758, 7.921, 4.93], [6.698, 6.783, 13.167], [5.37, 10.05, 0.193], [11.003, 11.117, 5.538], [1.61, 0.795, 13.014], [5.042, 9.547, 6.538], [0.081, 7.547, 10.913], [1.612, 11.191, 4.073], [14.053, 3.962, 12.434], [12.009, 9.589, 14.05], [3.938, 8.241, 10.142], [4.149, 13.832, 5.855], [10.858, 6.006, 0.703], [5.962, 1.399, 9.46], [1.335, 9.708, 7.697], [12.651, 13.812, 9.109], [1.633, 9.115, 13.707], [8.556, 10.051, 8.533], [3.244, 7.532, 4.666], [0.794, 4.297, 5.108], [11.372, 11.507, 10.766], [12.092, 5.185, 6.808], [3.365, 5.768, 12.657], [1.814, 4.488, 9.373], [8.598, 3.762, 2.797], [10.417, 7.994, 3.41], [5.122, 5.295, 2.452], [5.437, 1.454, 2.794]]}}, "run_times": ["melt and quench on a learned NEP in LAMMPS, and an anneal on PET-MAD-S 1.6, 6 runs (98 to 102 atoms): 997 to 2,104 s each on 4 vCPUs (AMD EPYC).", "r²SCAN+rVV10 relaxation in VASP, 6 runs (98 to 102 atoms): 772 to 1,161 s each on 16 vCPUs (AMD EPYC, Intel Xeon).", "r²SCAN response to a field in VASP, with no result: 102 s on 16 vCPUs (AMD EPYC).", "r²SCAN+rVV10 elastic constants in VASP, 6 runs (98 to 102 atoms): 649 to 1,489 s each on 16 vCPUs (AMD EPYC, Intel Xeon).", "HSE06 levels in VASP, 4 runs (98 to 102 atoms): 158 to 280 s each on 16 vCPUs (AMD EPYC, Intel Xeon).", "r²SCAN optical spectrum in VASP, 4 runs (98 to 102 atoms): 364 to 783 s each on 16 vCPUs (AMD EPYC, Intel Xeon).", "r²SCAN response to a field in VASP, 3 runs (98 to 102 atoms): 1,506 to 2,687 s each on 16 vCPUs (AMD EPYC).", "r²SCAN+rVV10 force constants in VASP, 3 runs (98 to 102 atoms): 504 to 578 s each on 16 vCPUs (AMD EPYC, Intel Xeon)."]}